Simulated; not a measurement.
{"step": "SiH2Cl2* → SiHCl2* + H*", "covered_by": "CO*, 6 in the cell, or 6.2 a nm²", "face": "CsCl-type RuSi(110)", "about": "Part of a network of reactions for the thermal atomic layer deposition of RuSi on itself. The slab was cut from the crystal at rev-vdW-DF2's lattice (a = 2.931 Å), and is 6.3 Å thick, with its lowest 50% of atoms held and Ru and Si outermost. In rev-vdW-DF2 it had the lowest surface energy of 8 endings of 5 low-index faces that aren't polar, each in its smallest cell, at chemical potentials midway between those of the film's equilibria with its two neighbouring solids. In rev-vdW-DF2's tests of this slab with Cl, CO and an adatom, a finer k-mesh than the energies' moved an energy of adsorption by up to 0.03 eV (1.5%), a wider cell (where the site was the same) by 0.02 eV (1.1%), and more held layers by 0.04 eV (2.2%), where the percentages are of those energies' mean size. The film is taken to be this form of the crystal, though it may grow in another, or be amorphous.", "method": "Plane-wave PAW DFT in our DFT code. rev-vdW-DF2 made the structures and vibrations, from starts that learned potentials proposed, and r²SCAN+rVV10, optB88-vdW and RPBE are single points on those structures. optB88-vdW is close kin to rev-vdW-DF2, so their agreement shows little. RPBE has no dispersion, so it binds large fragments too weakly, to the slab and to each other. A star marks what is adsorbed. Energies are electronic, with no zero-point energy unless they say so. PET-MAD ran with D3 dispersion. The slab is Ru32Si32, with its lowest 32 atoms held, in a cell of 0.97 nm² by 22.5 Å, with a dipole correction. Its k-mesh is 2×2 shifted for structures and 3×3 for energies, which are extrapolated from a Gaussian smearing of 0.2 eV. Each energy had a search for lower electronic states. rev-vdW-DF2's also tested for a magnet, and the other methods have spin only where it found one. In a bond or a structure the slab's atoms are marked (s) and the layer's (l), and z is from the slab's highest atom under the layer alone. Atoms count as bonded within 1.22 times the sum of their covalent radii plus 0.1 Å, and hollows of different stacking aren't told apart. Wavenumbers are with the slab held still, so by the reduced mass the stretch of a bond to one of its atoms is too low, by up to about half where that atom is much the lighter. The layer is held still too, so the stretch of a heavy atom's bond to one of its light atoms can be several times too low. The layer's copies are spectators, and whatever the equation names is added to them. Every structure has that same count, which stay whole on the slab but are arranged anew, and its energy is taken against the layer alone, as its own search arranged it, which needn't be the lowest way. What is added can squeeze the spectators into the rest of a small cell, which can cost more than on a wide face at this coverage. Only a metal atom that is added, bare or in a complex, may bond to spectators, and not if one of its ligands is their like. Any other bond to one counts as another species, and so as another step. Whether such a layer would form, or last at a process's temperature, isn't tested here. Each reactant and product is at its lowest found, in a cell of its own with the whole layer. But SiH2Cl2* was sought by landing the free molecule, so a lower form may lie behind a barrier. A path may pass through such a form, and the values still count from the given one.", "the_layer_alone_in_rev-vdW-DF2": {"copies_by_their_bonds": {"C to 1 Ru": 6}}, "search": "The learned potential PET-MAD began 18 scans and 40 guesses with the bonds half made, tried tops in 48 further arrangements of the spectators, and refined the lowest. DFT tried 1 of its lowest paths, and a lower one may exist. Moves between sites, of the spectators too, are taken to be faster than the step.", "known_errors": ["Against 15 barriers of small molecules on Ru, Rh, Ir and NiAl, derived from measurements (three are those of functionals that match molecular beams, one of them RPBE), the mean absolute error was 0.41 eV (46% of the mean size) in rev-vdW-DF2, 0.50 (55%) in r²SCAN+rVV10, 0.35 (39%) in optB88-vdW and 0.16 (18%) in RPBE. On average rev-vdW-DF2 put the 7 from the gas 0.56 eV (77%) too low, the 5 splittings on the surface 0.29 eV (31%) too low and the 3 recombinations 0.28 eV (22%) too high. In rev-vdW-DF2, 29 differences between them of over 0.2 eV (0.87 on average) were 58% off, and 86% had the right sign. So rev-vdW-DF2 missed our pass mark (0.2 eV and 25%, with differences under 50% off and 85% right in sign). RPBE met it. Trends between faces are barely tested. No measured case had a halogen, a precursor or a large ligand, or was on Mo or a silicide.", "That check is of clean faces. Among spectators only two values were checked, water's binding among O on Ru and CO's barrier to burning among O on Rh (with 0.44 of a layer, against the measured 0.5), and the mean absolute error was 0.18 eV (20% of the mean size) in rev-vdW-DF2, 0.33 (37%) in r²SCAN+rVV10, 0.18 (21%) in optB88-vdW and 0.27 (30%) in RPBE. These are too few for a pass.", "A lower arrangement may exist. A fragment that is no step's reactant has seldom had such a start.", "Of 161 random states and tops on covered faces, a search twice as long from another seed found one lower by over 0.1 eV for 29 (18%), by 1.12 eV at most, and only a higher one for 25. It found one for 1 of the 2 that had none.", "In 14 random cases with no spin in the narrower cells, VASP's r²SCAN+rVV10 gave the saddles' heights over their two ends within 0.008 eV of this program's on average (1.0% of their mean size), and 0.04 eV at worst."], "outcome": "The top is a saddle that was converged on DFT's forces, with a negative curvature along its mode. DFT relaxations from its two sides gave the structures before and after it. Those could stop at 0.05 eV/Å, so either may be a shelf and no true minimum.", "top_above_the_reactants_eV": {"covered": {"rev-vdW-DF2": 0.65, "r²SCAN+rVV10": 0.62, "optB88-vdW": 0.64, "RPBE": 0.68, "range": "0.06 eV, 9% of their mean size (0.03 eV without RPBE)"}, "clean": {"rev-vdW-DF2": 0.29, "r²SCAN+rVV10": 0.39, "optB88-vdW": 0.28, "RPBE": 0.33}}, "top_above_the_free_molecule_eV": {"covered": {"rev-vdW-DF2": -0.48, "r²SCAN+rVV10": -0.68, "optB88-vdW": -0.35, "RPBE": 0.98, "range": "1.66 eV, 267% of their mean size (0.33 eV without RPBE)", "signs": "differ, but only by RPBE's"}, "clean": {"rev-vdW-DF2": -1.4, "r²SCAN+rVV10": -1.51, "optB88-vdW": -1.23, "RPBE": -0.46}}, "top_above_the_products_eV": {"covered": {"rev-vdW-DF2": 0.95, "r²SCAN+rVV10": 1.07, "optB88-vdW": 0.95, "RPBE": 0.94, "range": "0.13 eV, 13% of their mean size (0.12 eV without RPBE)"}, "clean": {"rev-vdW-DF2": 0.34, "r²SCAN+rVV10": 0.39, "optB88-vdW": 0.37, "RPBE": 0.37}}, "reaction_energy_eV": {"covered": {"rev-vdW-DF2": -0.3, "r²SCAN+rVV10": -0.45, "optB88-vdW": -0.31, "RPBE": -0.26, "range": "0.19 eV, 58% of their mean size (0.15 eV without RPBE)", "signs": "agree"}, "clean": {"rev-vdW-DF2": -0.05, "r²SCAN+rVV10": 0.0, "optB88-vdW": -0.08, "RPBE": -0.04}}, "rise_of_the_top_from_the_clean_face_eV": {"rev-vdW-DF2": 0.92, "r²SCAN+rVV10": 0.83, "optB88-vdW": 0.88, "RPBE": 1.44, "range": "0.61 eV, 60% of their mean size (0.09 eV without RPBE)", "signs": "agree"}, "entrance": "PET-MAD pressed the molecule through the layer onto the slab and lifted it off in several ways, and DFT relaxed only the highest point of the lowest one or two, with the height of its centre held and springs that keep its bonds from stretching far, which can raise it. A point whose layer then moved by over 0.8 Å is passed over, so the easiest way in may be lower. It lay 4.0 Å from the slab, and at -0.29 eV against the free molecule in rev-vdW-DF2. So no clear barrier over the gas was seen, but the potential may hide one further in.", "rates": {"about": "By transition-state theory, at kT/h over the highest in free energy of the top and the two sides, with no tunnelling, diffusion or count of equivalent paths. Where two fragments meet, a constant is per site, and is to be multiplied by both coverages. The adsorbate's atoms vibrate harmonically on a rigid slab, with imaginary modes and those under 50 cm⁻¹ raised to that, which understates the entropy of what is loosely bound. They leave out the layer's own vibrations and the entropy of its arrangements.", "°C": [200, 300, 400], "forward": {"rev-vdW-DF2_zero_point_change_to_the_top_eV": -0.03, "rev-vdW-DF2_prefactor_over_the_top_at_300_°C_per_s": "8.5e+12", "log10_rate_constant_per_s": {"rev-vdW-DF2": [6.3, 7.5, 8.3], "r²SCAN+rVV10": [6.7, 7.8, 8.6], "optB88-vdW": [6.4, 7.6, 8.4], "RPBE": [6.0, 7.2, 8.1], "range": [0.7, 0.6, 0.5], "range_without_RPBE": [0.4, 0.3, 0.3]}}, "backward": {"rev-vdW-DF2_zero_point_change_to_the_top_eV": -0.02, "rev-vdW-DF2_prefactor_over_the_top_at_300_°C_per_s": "5.2e+12", "log10_rate_constant_per_s": {"rev-vdW-DF2": [2.7, 4.5, 5.7], "r²SCAN+rVV10": [1.5, 3.4, 4.8], "optB88-vdW": [2.7, 4.5, 5.7], "RPBE": [2.8, 4.5, 5.8], "range": [1.3, 1.1, 1.0], "range_without_RPBE": [1.2, 1.1, 0.9]}}, "from_the_gas": {"about": "Of an ideal gas that is trapped at every collision, and then either leaves or takes this step, on 15 sites a nm². It assumes a free way to where the path begins, which may be a ready hole in the layer, so the real chance may be orders of magnitude lower.", "collisions_per_site_and_s_at_10_Pa": [8000.0, 7300.0, 6700.0], "log10_chance_per_collision_if_the_way_in_is_free": {"rev-vdW-DF2": [0.0, -0.2, -0.6], "r²SCAN+rVV10": [0.0, 0.0, 0.0], "optB88-vdW": [-0.6, -1.0, -1.4], "RPBE": [-14.6, -12.7, -11.3], "range": [14.6, 12.7, 11.3], "range_without_RPBE": [0.6, 1.0, 1.4]}}}, "in_rev-vdW-DF2": {"apart": {"SiH2Cl2*": "Si to 2 Ru; H to 1 Ru (×2)", "SiHCl2*": "Si to 2 Ru; H to 1 Ru", "H*": "H to 1 Ru"}, "along_the_path": {"before": {"eV_against_the_top_on_the_structures_mesh": -0.56, "parting_Si2–H4_Å": 1.74, "bonded": "Si to 2 Ru; H to 1 Ru (×2)"}, "top": {"eV_against_the_top_on_the_structures_mesh": 0.0, "parting_Si2–H4_Å": 3.28, "bonded": "Si to 2 Ru; H to 1 Ru; H to 1 Ru and 1 Si"}, "after": {"eV_against_the_top_on_the_structures_mesh": -0.2, "parting_Si2–H4_Å": 4.53, "bonded": "Si to 2 Ru; H to 1 Ru (×2)"}}, "at_the_top": {"bonds_to_the_slab_Å": {"Si2–Ru(s)": [2.36, 2.63], "H3–Ru(s)": [1.77], "H4–Si(s)": [1.72], "H4–Ru(s)": [1.73]}, "own_bonds_Å": {"Cl1–Si2": 2.09, "Si2–H3": 1.67, "Si2–Cl5": 2.09}, "bader_charge_e": -0.37, "bader_charges_e": {"Cl1": -0.72, "Si2": 1.91, "H3": -0.48, "H4": -0.37, "Cl5": -0.71}, "work_function_eV": {"the_layer_alone": 5.67, "with_it": 5.65}, "wavenumbers_cm-1": "393i 59 67 77 135 137 219 271 499 505 515 1063 1263 1453 1476", "to_the_nearest_spectators_Å": ["H4–C(l) 2.18", "H3–C(l) 2.77", "Cl5–O(l) 3.31"], "structure_Å": "Cl1 0.00 0.00 3.20; Si2 -1.34 0.91 1.89; H3 -2.33 -0.41 1.65; H4 -0.42 3.93 0.99; Cl5 -2.58 1.96 3.21; Ru(s) -2.36 -0.45 -0.11; Ru(s) -0.69 1.84 -0.17; Si(s) -1.55 4.44 -0.19; Ru(s) 1.03 4.30 0.13; C(l) 1.53 4.13 1.94; C(l) -3.94 -2.66 1.89; O(l) -5.87 2.20 3.02"}}, "notes": ["In RPBE the reactant lies above the free molecule at this structure, so barriers and rates from that state mean little there."], "doubts": ["Some of these results are doubtful; see the notes after them."], "notes_on_the_results": {"doubts": ["In rev-vdW-DF2 1 of 2 starts of SiH2Cl2* on the clean face didn't stay as they were. The lowest of those became SiHCl2* + H*, 0.47 eV above the given state, which may be short-lived.", "On PET-MAD 55 of 112 starts of SiH2Cl2* on the clean face broke up, so it may split as it lands. Its state is only the lowest that stayed whole."]}, "run_times": ["a search for a fragment's layers with the learned potential PET-MAD (92 atoms): 1,372 s on 16 vCPUs (AMD EPYC).", "anneals by molecular dynamics, and relaxations with a learned potential, and not DFT (76 atoms): 104 s on one shared H100.", "relaxations with a learned potential, and not DFT (76 atoms): 1 s on one shared H100.", "rev-vdW-DF2 relaxation of a slab in our DFT code, 5 runs (76 atoms): 76 to 120 s each on 16 vCPUs (AMD EPYC, Intel Xeon).", "rev-vdW-DF2 single point on a slab in our DFT code, with a search for lower electronic states, 3 runs (76 to 81 atoms): 23 to 256 s each on 16 vCPUs (AMD EPYC, Intel Xeon).", "a search for a fragment's poses with the learned potential PET-MAD (69 atoms): 627 s on 16 vCPUs (AMD EPYC).", "a search for a step's saddles with the learned potential PET-MAD, 2 runs (69 to 81 atoms): 680 to 1,707 s each on 16 vCPUs (AMD EPYC, Intel Xeon).", "a search for a fragment's poses among spectators with the learned potential PET-MAD (81 atoms): 373 s on 16 vCPUs (Intel Xeon).", "rev-vdW-DF2 search for a saddle and its ends in our DFT code, with the learned potential PET-MAD choosing the steps (81 atoms): 435 s on 16 vCPUs (AMD EPYC).", "r²SCAN+rVV10 single point on a slab in our DFT code, with a search for lower electronic states, 2 runs (76 to 81 atoms): 113 to 270 s each on 16 vCPUs (AMD EPYC, Intel Xeon).", "optB88-vdW single point on a slab in our DFT code, with a search for lower electronic states, 2 runs (76 to 81 atoms): 42 to 101 s each on 16 vCPUs (AMD EPYC, Intel Xeon).", "RPBE single point on a slab in our DFT code, with a search for lower electronic states, 2 runs (76 to 81 atoms): 30 to 31 s each on 16 vCPUs (AMD EPYC).", "rev-vdW-DF2 force constants of an adsorbate by finite differences in our DFT code (81 atoms): 349 s on 16 vCPUs (AMD EPYC)."]}